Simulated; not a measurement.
{"material": "an amorphous solid of 12.2% Y₂O₃, 22.0% Al₂O₃, 65.8% SiO₂ by moles", "nominal_atomic_percent": {"Al": 11.94, "O": 63.57, "Si": 17.87, "Y": 6.61}, "how_its_cells_were_made": "The learned potential PET-MAD-S 1.6 cooled 6 melts of about 99 atoms (starting temperature 3600 to 4300 K) at 79 to 94 K/ps, with its pressure corrected to DFT's, to 45% of their starting temperature, and then to 300 K in a few ps. VASP, in r²SCAN+rVV10 without spin, then relaxed each glass's atoms and volume at 0 K. Springs kept the hot anions from pairing. So fast a quench leaves more disorder than a real glass has, and the composition may really crystallise or unmix.", "cells": 6, "density": {"method": "The volume that VASP's r²SCAN+rVV10 gave after the learned potential's quench.", "known_error": "It was 4% from the measured density (root mean square) in 45 oxide glasses and dense films.", "g_per_cm3": 3.08}, "thermal_conductivity": {"method": "Calculated by the harmonic theory of Allen and Feldman, in r²SCAN+rVV10 without spin, by our plane-wave PAW DFT code. That relaxed each cell's atoms again at its volume, to 0.003 eV/Å, and found its force constants by perturbation theory, at 500 eV and Γ. They were interpolated to 4×4×4 wavevectors, with the long-ranged forces of the Born charges. A mode's diffusivity sums its couplings to the others by the heat flux, and we gave that sum's delta function a Gaussian's standard deviation of 1.4 to 1.5 meV, which is four spacings of the lower half of the modes. The modes have Bose–Einstein statistics, and the structure is frozen at every temperature. Anharmonicity, the long free paths of sound waves, any electrons' heat and a film's interfaces are left out.", "known_error": "It usually reads low, and it failed its check on films. For about 55 bulk oxide glasses at room temperature, it gave a median 0.8 of the measured value, and 0.65 to 1.1 for eight in ten. About a quarter of those were measured as diffusivities, which we multiplied by our own heat capacities. For 19 oxide and nitride films the median was 0.8 too, but that range was 0.5 to 1.6, and it predicted the changes between one laboratory's films no better than assuming none. In–Zn and In–Ga–Zn oxides read 0.45 to 0.75, and no oxide of Hf or Zr could be checked. Other temperatures are nearly unchecked, and the cold values can be much lower still, as Si₃N₄'s was at 100 K.", "numerical_tests": "In tests on three to fourteen oxide cells each, other k-points, a higher cutoff or HSE06 moved the value at 300 K by under 2%. Twice the atoms moved Al₂O₃'s by 2%, and SiO₂'s by −1 ± 8%. VASP's force constants, with our own sum, agreed within 3% in two cells.", "at_300_k_w_per_m_k": 0.875, "its_standard_error_over_the_cells": 0.02, "by_cell_at_300_k_w_per_m_k": {"1": 0.896, "2": 0.904, "3": 0.783, "4": 0.876, "5": 0.922, "6": 0.871}, "thermal_diffusivity_at_300_k_mm2_per_s": 0.433, "by_temperature_w_per_m_k": {"100 K": 0.427, "150 K": 0.601, "200 K": 0.723, "250 K": 0.81, "300 K": 0.875, "400 K": 0.962, "500 K": 1.02, "600 K": 1.05}}, "minimum_thermal_conductivity": {"method": "Cahill and Pohl's formula, for comparison, with the speeds of sound from Voigt's averages of VASP's r²SCAN+rVV10 elastic constants. For those a learned potential proposed how the ions follow a strain.", "known_error": "For about 75 oxides and nitrides, the value at 300 K was a median 1.0 times the measured one, and 0.7 to 1.6 for eight in ten. Such cells' Young's moduli average about a fifth under the measured ones, so the speeds are probably a tenth low.", "longitudinal_and_transverse_speeds_km_per_s": [6.17, 3.5], "at_300_k_w_per_m_k": 1.1, "at_high_temperature_w_per_m_k": 1.3}, "thermodynamics": {"method": "Our harmonic sums over the same r²SCAN+rVV10 modes of our DFT code, at constant volume.", "known_error": "They weren't checked against measurements. They leave out anharmonicity, expansion, the glass transition and the configurational entropy.", "heat_capacity_j_per_g_k": {"100 K": 0.235, "150 K": 0.373, "200 K": 0.488, "250 K": 0.581, "300 K": 0.657, "400 K": 0.768, "500 K": 0.84, "600 K": 0.887}, "vibrational_entropy_at_300_k_j_per_k_and_mole_of_atoms": 15.1, "zero_point_energy_mev_per_atom": 93.2}, "vibrations": {"method": "Our sums over the same harmonic r²SCAN+rVV10 modes and Allen–Feldman diffusivities of our DFT code, with the cells pooled. A participation ratio is 1 where all atoms share a mode's energy equally.", "known_error": "They weren't checked against measurements. In four cells of various glasses, VASP's wavenumbers agreed within about 5 cm⁻¹ (root mean square). So small a cell describes the lowest band poorly, and overstates a localised mode's participation ratio.", "columns": ["per cent of the modes", "their mean diffusivity in mm²/s", "per cent of the conductivity at 300 K", "their mean participation ratio at Γ", "per cent of the infrared intensity at Γ, by the Born charges of every cell"], "by_wavenumber_per_cm": {"0 to 100": [5.4, 0.853, 16.4, 0.3, 0.5], "100 to 200": [13.8, 0.594, 28.5, 0.39, 2.3], "200 to 300": [13.6, 0.464, 20.3, 0.47, 3.6], "300 to 400": [13.3, 0.373, 14.3, 0.45, 7.4], "400 to 500": [11.9, 0.317, 9.4, 0.43, 10.8], "500 to 600": [8.1, 0.256, 4.4, 0.35, 7.6], "600 to 700": [6.7, 0.24, 2.7, 0.3, 6.2], "700 to 800": [6.1, 0.185, 1.6, 0.23, 8.1], "800 to 900": [4.9, 0.115, 0.6, 0.13, 12.8], "900 to 1000": [6.3, 0.158, 0.8, 0.14, 16.6], "1000 to 1100": [6.3, 0.196, 0.7, 0.14, 16.0], "1100 to 1200": [3.1, 0.216, 0.3, 0.08, 6.9], "1200 to 1300": [0.5, 0.124, 0.0, 0.02, 1.3]}}, "dielectric_response": {"method": "Perturbation theory in r²SCAN+rVV10 by our DFT code, on a shifted 2×2×2 mesh, with the ions' part from the harmonic modes at Γ. One soft mode can dominate that part in a cell, so these are medians over every cell.", "known_error": "These weren't themselves checked against measurements. In 356 oxide cells both constants were a median 2% above those of a method in VASP, whose static constant erred by about 25% against measured oxides. That one was 1.6 to 1.8 times too high for five of nine films with much La or Zr, and only 0.4 to 0.6 of the four highest measured constants, those of Nb₂O₅, SrTa₂O₆, LaLuO₃ and a bismuth borate.", "electronic_dielectric_constant": 2.65, "static_dielectric_constant": 7.44, "mean_born_charges_e": {"Al": 2.74, "O": -1.78, "Si": 3.2, "Y": 3.59}}, "run_times": ["r²SCAN+rVV10 relaxation, perturbation theory with a field and Allen–Feldman sums in our DFT code, 6 runs (96 to 104 atoms): 344 to 476 s each on 16 vCPUs (AMD EPYC)."]}